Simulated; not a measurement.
{"formula": "CrNiP", "space_group": "Pnma", "property": "surface energy and work function", "of": {"face": "(2 1 0)", "termination": "P, with Cr at 0.18 Å beneath it as cut"}, "method": {"name": "r²SCAN on a slab", "program": "dft", "known_error": "In our r²SCAN tests on four faces of Fe and Ni, work functions were 0.25 to 1.0 eV too low, and Fe's mean surface energy matched measurement; other magnets' are untested."}, "notes": ["The slab was started in the crystal's magnetic order, and no other was tried at the face.", "The surface stress is rough: in our test on one face of a metal, it went from 0.8 to 1.9 N/m with the mesh and the thickness.", "The moments are sizes, for each element's outermost atoms, however deep those lie. Each is within a sphere whose radius is about 0.4 of its atom's shortest bond, so a change in that bond at the face changes the value by that alone.", "The cut breaks 19.2 Cr–Ni (2.72 to 2.83 Å), 12.8 Cr–P (2.48 to 2.56 Å), 12.8 Ni–P (2.27 to 2.30 Å), 3.2 Cr–Cr (2.94 Å) and 3.2 Ni–Ni (2.55 Å) bonds per nm², for the two new faces together.", "The slab is bare and stoichiometric. A learned potential (PET-OMat) chose its cut and starting positions, from which r²SCAN relaxed it. A reconstruction may have been missed, and no other thickness was tried.", "The remaining notes are on the crystal's structure and ground state.", "r²SCAN can give a metal moments that are too large, or that the real one lacks, and can choose the wrong order.", "r²SCAN's large moments on Cr made several metals' volumes over 5% too large in our tests."], "values": {"surface_energy_J_per_m2": 1.43, "work_function_eV": 4.69, "tensile_surface_stress_averaged_over_directions_N_per_m": 1.9, "outer_atoms_move_out_from_slab_middle_A": {"P": -0.01}, "moment_within_spheres_of_topmost_atoms_μB": {"Cr": 3.12}, "their_moment_within_spheres_in_the_crystal_μB": {"Cr": 2.83}}, "structure": {"cell": {"a": 5.942, "b": 3.519, "c": 6.795}, "sites": [["Cr", "4c", 0.0319, 0.25, 0.1711], ["Ni", "4c", 0.138, 0.25, 0.5629], ["P", "4c", 0.2581, 0.25, 0.8729]], "relaxed_in": "r²SCAN", "starting_structure": "a calculated one from the Materials Project", "slab": {"atoms": 60, "thickness_A": 11.3, "surface_cell": {"a": 6.79, "b": 9.21, "gamma": 90.0}}}, "ground_state": {"method": "r²SCAN", "program": "dft", "energy_above_hull_meV_per_atom": 0, "magnetic_order": "ferromagnetic"}, "run_times": {"this_property": ["The learned potential PET-OMat, first guess at the structure, which DFT may not use (12 atoms): 14 s on 4 vCPUs (AMD EPYC).", "The learned potential PET-OMat, screening and relaxations of candidate slabs, 3 runs (at most 96 atoms): from 40 s (1 face) to 3.8 min (13 faces) on 16 vCPUs, summing to 5.5 min.", "r²SCAN relaxation in a fixed cell, 3 runs (spin-polarised, cell with vacuum, 5 steps): from 66 s (24 atoms, 66 k-points) to 2.4 min (60 atoms, 24 k-points) on 16 vCPUs (AMD EPYC), summing to 5.1 min.", "r²SCAN single point, 6 runs (spin-polarised): from 37 s (12 atoms, 1,408 k-points) to 2.8 min (60 atoms, 48 k-points, cell with vacuum) on 16 vCPUs (AMD EPYC), summing to 8.2 min.", "Together these used 5.0 vCPU-hours.", "These runs were for 3 cuts of its faces together."]}}